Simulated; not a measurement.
{"molecule": "RuCp(CO)2", "what": "The cross section and rate for the ionisation of dicarbonyl(cyclopentadienyl)ruthenium by electrons, with its polarisability, in the gas", "formula": "C7H5O2Ru", "ligands": {"Cp": "cyclopentadienyl", "CO": "carbonyl"}, "about": "Each species is calculated as one molecule in vacuum, in its lowest form found. Molecules are chosen to fill series, and some have never been made.", "series": ["The ions of MCp(CO)2, in the gas", "The ions of Ru(CO)2X, in the gas", "The ions of RuCp(CO)ₙ, in the gas"], "method": {"structure": "The lowest form found of the neutral, a doublet, from starts that the learned potential OrbMol-v2 proposed. It was relaxed in ωB97X-D3(BJ), in PySCF.", "cross_section": "The binary-encounter-Bethe (BEB) model of Kim and Rudd (Phys. Rev. A 50, 3954), a formula with no fitted constant, on the binding and kinetic energies of Hartree–Fock orbitals from PySCF 2.15.1. Those are in def2-TZVP. The level with the largest share (83%) of the orbital that ωB97X-D3(BJ)'s ion lacks is moved to ωB97M-V's vertical ionisation energy, as is any that lies above that, and the others keep Hartree–Fock's energies, which are often too deep. The rates depend strongly on those levels, so they're rougher than the peak. It's the total over all the ions that a collision gives, but leaves out excitation followed by autoionisation. Orbitals of like energies are listed together. Atoms beyond Ne have that basis uncontracted, and SBKJC core potentials, after Huo and Kim (Chem. Phys. Lett. 319, 576). Ionisation from those cores is left out.", "on_G₀W₀'s_levels": "The same sum, on ωB97X-D3(BJ)'s orbitals in that basis, with their binding energies from PySCF's G₀W₀ (density-fitted, by analytic continuation), and with no level moved. Each estimates a band of the photoelectron spectrum, without spin–orbit coupling, though beyond about 20 eV a real band often breaks up into satellites. Levels that DFT puts deeper than 40 eV only keep DFT's energies, and are marked so. A level's make-up is Löwdin's, in the free atoms' orbitals. Each spin has levels of its own, which only roughly stand for the ion's multiplets.", "dipole_and_polarisability": "ωB97M-V without its VV10 term, in PySCF, with all electrons in x2c-TZVPPall and diffuse functions. The polarisability is the electronic part alone, from the dipole in small static fields."}, "checks_against_measurements": ["On 1 measured peak cross section of a transition metal's compound, BEB on Hartree–Fock's levels is off by 0.30 Å² (2.0%), but that is too few to judge. BEB on G₀W₀'s levels is off by 9.7%.", "The rates, and the cross sections away from the peak, aren't checked.", "On 23 measured first photoelectron bands of transition metals' compounds (mostly closed shells), G₀W₀ is off by a mean of 0.25 eV (2.6%) and at most 0.7 eV, which passes the limit of 5% that was set beforehand. Their deeper levels aren't checked.", "On 16 measured polarisabilities (of hydrides, halides, three metallocenes and OsO4), ωB97M-V is off by a mean of 0.31 Å³ (3.6%), which passes the limit of 6% that was set beforehand, as do its trends. It had no case like this one, so this counts as unchecked."], "vertical_ionisation_energy_eV": {"ωB97M-V": 7.17, "PBE0-D3(BJ)": 7.25, "r²SCAN-D4": 7.28, "B2GP-PLYP-D3(BJ)": 7.18}, "Hartree–Fock_orbitals_[binding_eV,kinetic_eV,electrons]": [[7.7, 38.8, 1, "moved to the ionisation energy"], [8.9, 42.3, 1], [9.6, 36.7, 1], [9.6, 42.4, 1], [10.6, 60.7, 2], [11.0, 53.6, 3], [11.2, 59.0, 1], [11.9, 50.2, 1], [14.6, 31.8, 2], [14.8, 36.5, 4], [15.4, 35.7, 2], [15.8, 34.5, 2], [16.8, 53.0, 4], [17.3, 51.5, 6], [17.9, 49.1, 2], [19.8, 26.7, 2], [20.7, 36.2, 4], [21.6, 67.5, 4], [26.7, 41.3, 4], [32.4, 38.6, 2], [40.5, 77.2, 4], [58.5, 60.3, 1], [60.3, 59.4, 4], [61.3, 59.4, 1], [87.5, 37.2, 2], [307.2, 436.0, 14], [561.6, 794.4, 4]], "BEB_cross_section_Å²": {"8 eV": 0.106, "10 eV": 0.502, "12 eV": 1.39, "15 eV": 3.02, "20 eV": 6.61, "30 eV": 12.9, "50 eV": 18.5, "70 eV": 20.1, "100 eV": 20.0, "200 eV": 16.5, "500 eV": 10.0, "1000 eV": 6.16}, "its_peak": {"eV": 82, "Å²": 20.3}, "BEB_rate_coefficient_for_Maxwellian_electrons_m³_per_s": {"kT = 2 eV": {"value": 7.7e-16, "with_the_methods'_highest_and_lowest_ionisation_energies": [7.4e-16, 7.7e-16]}, "kT = 3 eV": {"value": 4.8e-15, "with_the_methods'_highest_and_lowest_ionisation_energies": [4.7e-15, 4.8e-15]}, "kT = 5 eV": {"value": 2.7e-14, "with_the_methods'_highest_and_lowest_ionisation_energies": [2.6e-14, 2.7e-14]}, "kT = 10 eV": {"value": 1.3e-13, "with_the_methods'_highest_and_lowest_ionisation_energies": [1.3e-13, 1.3e-13]}}, "on_G₀W₀'s_levels": {"G₀W₀_levels_[binding_eV,kinetic_eV,electrons,make-up]": [[7.2, 46.0, 1, "52% C 2p, 30% Ru 4d"], [8.1, 54.4, 1, "59% Ru 4d, 27% C 2p"], [8.5, 57.8, 2, "71% Ru 4d"], [8.7, 53.6, 1, "58% Ru 4d, 30% C 2p"], [9.1, 60.3, 1, "69% Ru 4d"], [9.4, 61.3, 1, "70% Ru 4d"], [9.9, 42.3, 2, "62% C 2p, 28% Ru 4d"], [10.1, 43.1, 1, "59% C 2p, 35% Ru 4d"], [10.7, 45.2, 1, "53% C 2p, 38% Ru 4d"], [13.3, 35.3, 2, "76% C 2p"], [13.6, 37.3, 4, "77% C 2p"], [14.1, 38.3, 2, "65% C 2p, 23% H 1s"], [14.5, 35.3, 2, "68% C 2p, 24% H 1s"], [15.1, 53.6, 6, "59% O 2p, 29% C 2p"], [15.3, 54.4, 1, "28% O 2p, 24% Ru 4d"], [15.4, 50.1, 5, "47% O 2p, 34% C 2p"], [18.1, 27.0, 2, "54% C 2p, 29% H 1s"], [18.3, 65.1, 2, "42% O 2p, 23% C 2s"], [18.4, 47.3, 2, "34% C 2p, 25% C 2s"], [18.5, 40.3, 2, "43% C 2p, 25% C 2s"], [18.5, 53.7, 2, "26% C 2s, 24% O 2p"], [23.1, 42.3, 4, "55% C 2s, 29% C 2p"], [27.4, 39.2, 2, "62% C 2s, 25% C 2p"], [34.0, 78.3, 4, "57% O 2s"], [52.9, 60.3, 3, "98% Ru 4p", "DFT's"], [53.6, 59.7, 3, "97% Ru 4p", "DFT's"], [76.7, 37.4, 2, "94% Ru 4s", "DFT's"], [281.1, 435.4, 14, "99% C 1s", "DFT's"], [524.7, 793.7, 4, "100% O 1s", "DFT's"]], "BEB_cross_section_Å²": {"8 eV": 0.0886, "10 eV": 0.829, "12 eV": 2.18, "15 eV": 4.35, "20 eV": 9.18, "30 eV": 16.4, "50 eV": 22.5, "70 eV": 24.0, "100 eV": 23.7, "200 eV": 19.3, "500 eV": 11.6, "1000 eV": 7.07}, "its_peak": {"eV": 78, "Å²": 24.1}, "BEB_rate_coefficient_for_Maxwellian_electrons_m³_per_s": {"kT = 2 eV": 1.1e-15, "kT = 3 eV": 6.9e-15, "kT = 5 eV": 3.7e-14, "kT = 10 eV": 1.7e-13}, "agreement": "Its first level, at 7.20 eV, is within 1% of ωB97M-V's vertical ionisation energy without its spin–orbit shift. Its peak is 19% above that on Hartree–Fock's levels, and its rate at kT = 3 eV is 44% above theirs."}, "in_ωB97M-V": {"dipole_moment_D": 2.9, "mean_polarisability_Å³": 17.5}, "atoms_in_ωB97X-D3(BJ)_Å": "Ru 0.000 0.000 0.000; C 1.082 -0.657 1.895; C -0.325 -0.793 2.074; C -0.799 -1.771 1.128; C 0.305 -2.199 0.350; C 1.472 -1.488 0.808; H 1.736 0.007 2.460; H -0.926 -0.295 2.834; H -1.827 -2.120 1.031; H 0.279 -2.937 -0.451; H 2.486 -1.616 0.431; C 0.529 0.146 -1.798; O 0.845 0.159 -2.901; C -1.586 0.959 -0.310; O -2.595 1.478 -0.481", "run_times": ["ωB97X-D3(BJ) relaxations of a neutral species, with its vibrations, and its single points in four functionals and with spin–orbit coupling, and its ions at that structure, its Hartree–Fock orbitals and its dipole in small fields, in PySCF (15 atoms): 1,733 s on 8 vCPUs (AMD EPYC).", "ωB97X-D3(BJ) single points of a neutral and its cation, with the neutral's Hartree–Fock orbitals and G0W0 levels, in PySCF (15 atoms): 286 s on 8 vCPUs (Intel Xeon)."]}